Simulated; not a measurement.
{"formula": "Sr2Pb", "space_group": "Pnma", "property": "effective masses", "method": {"name": "r²SCAN without spin–orbit coupling or phonons, as the bare bands' conductivity masses, averaged over each edge's carriers at 300 K", "program": "The DFT code and BoltzTraP2 26.3.1", "known_error": "In our tests on two lead chalcogenides, of whose gaps spin–orbit coupling takes much, masses without it were about four times the measured ones or more."}, "notes": ["A carrier's mass is the harmonic mean over directions.", "The distance to the next band is the least at one k-point, among the states within 0.1 eV of the edge.", "The remaining notes are on the crystal's structure and ground state.", "The ground state's two gaps alone don't show whether spin–orbit coupling has inverted the bands.", "Without spin–orbit coupling, the gap in r²SCAN of a compound of Pb, Bi or Po can be far wider than the real one, as it is in PbTe and Bi₂Te₃.", "With spin–orbit coupling a gap in r²SCAN is usually too narrow, unless the bands are inverted, so it needn't be nearer the real one than the gap without."], "caution": "Some of these results are doubtful; see the notes after them.", "values": {"electron_mass_mₑ": 0.1, "electron_masses_by_direction_mₑ": {"along a": 0.082, "along b": 0.1, "along c": 0.14}, "electron_density_of_states_mass_mₑ": 0.094, "effective_density_of_conduction_states_at_300_K_per_cm3": 7.2e+17, "conduction_bottom_at": "Γ", "distance_to_the_next_conduction_band_eV": 0.02, "hole_mass_mₑ": 0.29, "hole_masses_by_direction_mₑ": {"along a": 0.11, "along b": 1.6, "along c": 1.8}, "hole_density_of_states_mass_mₑ": 0.68, "effective_density_of_valence_states_at_300_K_per_cm3": 1.4e+19, "valence_top_at": "Γ", "distance_to_the_next_valence_band_eV": 0.17}, "structure": {"cell": {"a": 8.518, "b": 5.429, "c": 10.152}, "sites": [["Sr", "4c", 0.0198, 0.25, 0.1797], ["Sr", "4c", 0.1548, 0.25, 0.575], ["Pb", "4c", 0.2517, 0.25, 0.895]], "relaxed_in": "r²SCAN", "starting_structure": "a measured one from the Crystallography Open Database"}, "ground_state": {"method": "r²SCAN", "program": "dft", "energy_above_hull_meV_per_atom": 0, "magnetic_order": "none"}, "notes_on_the_results": {"notes": ["Spin–orbit coupling, which is left out, takes much of HSE06's gap, so the real masses may be far from these, and even several times lighter.", "Spin–orbit coupling may invert these bands, which would make these masses false."]}, "run_times": {"this_property": ["r²SCAN single point with band energies, 6 runs (12 atoms, 54 k-points): from 9 s (bands at 30 k-points) to 25 s (bands at 320 k-points) on 16 vCPUs (AMD EPYC), summing to 1.8 min.", "BoltzTraP2, band interpolation and Boltzmann transport (12 atoms, 8 bands, 627 irreducible k-points): 14 s on 4 vCPUs (AMD EPYC).", "Together these used 30 vCPU-minutes."]}}